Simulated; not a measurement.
{"formula": "MnCrO3", "space_group": "P-1", "property": "infrared spectrum", "method": {"name": "r²SCAN+U (U = 1.7 eV on Mn and 1 eV on Cr), from the harmonic vibrations at Γ and the Born charges, with those charges from Berry phases, and with the electronic permittivity in HSE06", "program": "dft", "known_error": "In our tests of r²SCAN on 200 measured infrared and Raman lines of 41 crystals, half of the frequencies were within 1.6% and nine in ten within 7%, soft ones worst, but no intensity was compared with a measurement; none of those tests was on a magnet."}, "notes": ["In our tests HSE06's electronic permittivity was 5% below the measured one in MnO, and 7 to 25% below PBEsol+U's in four oxides.", "By symmetry, the optical modes are 15Ag, seen in Raman spectra alone; and 12Au, seen in infrared spectra alone.", "Only a few kinds of bond are examined in naming a mode's motion, so it may also stretch others.", "The lines are at their harmonic, transverse frequencies. Stability away from Γ wasn't calculated. Intensities are areas, averaged over directions and for a mole of the formula as it's written. A relative one has the largest as 100, and is null where symmetry forbids the line. Only the main shares of the kinetic energy are given.", "The remaining notes are on the crystal's structure and ground state.", "In our tests on oxides, the gap in r²SCAN with a U missed measured ones by 0.5 eV on average, and was about as often too wide as too narrow.", "r²SCAN+U can choose the wrong magnetic order, or give one to a crystal that really has none.", "With a U, an order of the d orbitals can distort a crystal far more than it really does."], "caution": "Some of these results are doubtful; see the notes after them.", "values": {"infrared_active_lines": 12, "strongest_line_cm-1": 590, "its_intensity_km_per_mol": 732, "total_intensity_km_per_mol": 4046, "highest_polar_longitudinal_frequency_cm-1": 749, "lines": [{"frequency_cm-1": 185, "symmetry": "Ag", "relative_intensity": null, "raman_active": true, "kinetic_energy": "Mn 77%"}, {"frequency_cm-1": 215, "symmetry": "Au", "relative_intensity": 20, "raman_active": false, "kinetic_energy": "Mn 60%, Cr 24%, O 16%"}, {"frequency_cm-1": 253, "symmetry": "Ag", "relative_intensity": null, "raman_active": true, "kinetic_energy": "Mn 56%, O 29%"}, {"frequency_cm-1": 267, "symmetry": "Ag", "relative_intensity": null, "raman_active": true, "kinetic_energy": "Cr 46%, Mn 35%, O 19%"}, {"frequency_cm-1": 285, "symmetry": "Ag", "relative_intensity": null, "raman_active": true, "kinetic_energy": "Cr 61%, Mn 27%"}, {"frequency_cm-1": 292, "symmetry": "Ag", "relative_intensity": null, "raman_active": true, "kinetic_energy": "O 47%, Mn 32%, Cr 21%"}, {"frequency_cm-1": 299, "symmetry": "Au", "relative_intensity": 4, "raman_active": false, "kinetic_energy": "Mn 48%, Cr 46%"}, {"frequency_cm-1": 318, "symmetry": "Au", "relative_intensity": 23, "raman_active": false, "kinetic_energy": "O 69%, Mn 18%"}, {"frequency_cm-1": 341, "symmetry": "Ag", "relative_intensity": null, "raman_active": true, "kinetic_energy": "O 84%"}, {"frequency_cm-1": 350, "symmetry": "Ag", "relative_intensity": null, "raman_active": true, "kinetic_energy": "Cr 68%, O 24%"}, {"frequency_cm-1": 386, "symmetry": "Ag", "relative_intensity": null, "raman_active": true, "kinetic_energy": "Cr 56%, Mn 36%"}, {"frequency_cm-1": 395, "symmetry": "Au", "relative_intensity": 11, "raman_active": false, "kinetic_energy": "O 41%, Cr 34%, Mn 25%"}, {"frequency_cm-1": 416, "symmetry": "Au", "relative_intensity": 21, "raman_active": false, "kinetic_energy": "O 88%"}, {"frequency_cm-1": 428, "symmetry": "Au", "relative_intensity": 17, "raman_active": false, "kinetic_energy": "O 85%"}, {"frequency_cm-1": 438, "symmetry": "Ag", "relative_intensity": null, "raman_active": true, "kinetic_energy": "O 90%"}, {"frequency_cm-1": 456, "symmetry": "Ag", "relative_intensity": null, "raman_active": true, "kinetic_energy": "O 98%", "motion": "stretches Cr–O and Mn–O"}, {"frequency_cm-1": 461, "symmetry": "Au", "relative_intensity": 87, "raman_active": false, "kinetic_energy": "O 58%, Cr 37%", "motion": "stretches Cr–O"}, {"frequency_cm-1": 488, "symmetry": "Ag", "relative_intensity": null, "raman_active": true, "kinetic_energy": "O 99%", "motion": "stretches Cr–O and Mn–O"}, {"frequency_cm-1": 511, "symmetry": "Au", "relative_intensity": 87, "raman_active": false, "kinetic_energy": "O 87%", "motion": "stretches Cr–O and Mn–O"}, {"frequency_cm-1": 513, "symmetry": "Ag", "relative_intensity": null, "raman_active": true, "kinetic_energy": "O 89%", "motion": "stretches Cr–O"}, {"frequency_cm-1": 531, "symmetry": "Au", "relative_intensity": 90, "raman_active": false, "kinetic_energy": "O 83%", "motion": "stretches Cr–O"}, {"frequency_cm-1": 550, "symmetry": "Au", "relative_intensity": 76, "raman_active": false, "kinetic_energy": "O 87%", "motion": "stretches Mn–O and Cr–O"}, {"frequency_cm-1": 578, "symmetry": "Ag", "relative_intensity": null, "raman_active": true, "kinetic_energy": "O 96%", "motion": "stretches Mn–O and Cr–O"}, {"frequency_cm-1": 590, "symmetry": "Au", "relative_intensity": 100, "raman_active": false, "kinetic_energy": "O 89%", "motion": "stretches Mn–O and Cr–O"}, {"frequency_cm-1": 607, "symmetry": "Au", "relative_intensity": 16, "raman_active": false, "kinetic_energy": "O 98%", "motion": "stretches Cr–O and Mn–O"}, {"frequency_cm-1": 610, "symmetry": "Ag", "relative_intensity": null, "raman_active": true, "kinetic_energy": "O 94%", "motion": "stretches Mn–O and Cr–O"}, {"frequency_cm-1": 663, "symmetry": "Ag", "relative_intensity": null, "raman_active": true, "kinetic_energy": "O 96%", "motion": "stretches Mn–O and Cr–O"}]}, "structure": {"cell": {"a": 4.888, "b": 5.025, "c": 5.281, "alpha": 63.41, "beta": 89.2, "gamma": 62.83}, "sites": [["Mn", "2i", 0.1437, 0.2141, 0.4435], ["Cr", "2i", 0.3473, 0.8063, 0.037], ["O", "2i", 0.0512, 0.0017, 0.2532], ["O", "2i", 0.2695, 0.282, 0.7515], ["O", "2i", 0.4193, 0.3362, 0.2302]], "relaxed_in": "r²SCAN+U (U = 1.7 eV on Mn and 1 eV on Cr)", "starting_structure": "a calculated one from the Open Quantum Materials Database"}, "ground_state": {"method": "r²SCAN+U", "program": "dft", "energy_above_hull_meV_per_atom": 41, "magnetic_order": "antiferromagnetic", "kind_of_order_is_decided_in_this_method": false}, "notes_on_the_results": {"notes": ["The second strongest line, at 531 cm⁻¹, is 90% as strong as the strongest, so a small error could make them change places.", "The Born charges, as means over directions and each element's atoms, are 3.38 for Mn, 3.06 for Cr and −2.15 for O. A line's dipole needn't follow from the mean Born charges, since their principal values run from 2.71 to 3.90 for Mn and from −3.37 to −0.99 for O.", "The remaining notes are on the crystal's structure and ground state.", "The crystal's relaxation began in space group R-3 with 10 atoms in the primitive cell, and didn't keep that symmetry.", "The magnetic order is undecided, since the states that were compared may fill their orbitals differently.", "Against the structure on which the magnetic orders were first compared, the lowest one's relaxation strains the crystal by up to 6.0% and shifts atoms by up to 0.13 Å."]}, "run_times": {"this_property": ["r²SCAN+U finite-difference Γ-point phonons with their ground state (10 atoms, 252 k-points, spin-polarised): 17 min on 16 vCPUs (Intel Xeon).", "r²SCAN+U single point with Berry-phase polarisation, 31 runs (10 atoms, 448 k-points, spin-polarised): 14 to 65 s each on 16 vCPUs, summing to 21 min.", "HSE06 single point (10 atoms, 80 k-points, spin-polarised): 4.9 min on 16 vCPUs (Intel Xeon).", "HSE06 DFPT permittivity and Born charges with their ground state (10 atoms, 80 k-points, further k-points of its own for the field's response, spin-polarised): 8.6 min on 16 vCPUs (Intel Xeon).", "Together these used 14 vCPU-hours."]}}